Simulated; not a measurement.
{"formula": "BaHgSnS4", "space_group": "Ama2", "property": "band gap under pressure", "method": {"name": "r²SCAN+rVV10, from cells of slightly less and more volume with the shape and atoms relaxed, at 0 K", "program": "dft", "known_error": "In our tests of r²SCAN on nine mostly stiff crystals without moments, the gap's dE/d ln V was on average 1.0 eV from the measured one and its dE/dP 7 meV per GPa, though a soft crystal's error per GPa can be many times that."}, "notes": ["The slopes leave out spin–orbit coupling, which can change them.", "The remaining notes are on the crystal's structure and ground state.", "A measured crystal that otherwise matches it is reported with a distortion to a lower symmetry, which the calculated one lacks.", "The gap in r²SCAN+rVV10 is typically 20 to 30% too narrow, by our tests."], "caution": "Some of these results are doubtful; see the notes after them.", "structure": {"cell": {"a": 10.829, "b": 10.831, "c": 6.663}, "sites": [["Ba", "4a", 0, 0, 0], ["Hg", "4b", 0.25, 0.1749, 0.45], ["Sn", "4b", 0.25, 0.2875, 0.9853], ["S", "4b", 0.25, 0.0959, 0.7913], ["S", "4b", 0.25, 0.4477, 0.747], ["S", "8c", 0.079, 0.2658, 0.2151]], "relaxed_in": "r²SCAN+rVV10", "starting_structure": "a calculated one from the Materials Project"}, "values": {"gap_slope_with_pressure_meV_per_GPa": 22.8, "gap_slope_with_log_volume_eV": -0.82, "least_direct_gap_slope_with_log_volume_eV": -0.99, "hydrostatic_bulk_modulus_GPa": 35.8}, "ground_state": {"method": "r²SCAN+rVV10", "program": "dft", "energy_above_hull_meV_per_atom": 4, "band_gap_eV": 2.3, "band_gap_with_spin_orbit_eV": 2.28, "magnetic_order": "none"}, "notes_on_the_results": {"notes": ["With 2% less and more volume (steps of 0.02 in ln V), and the shape and atoms relaxed, the pressure changes by +0.75 and −0.68 GPa, which is a bulk modulus of 35.8 GPa. Each 1% of volume changes a by 0.46%, b by 0.37% and c by 0.17%.", "The r²SCAN+rVV10 gap changes by +15 meV when squeezed and by −17 meV when stretched, so dE/d ln V is −0.82 eV and dE/dP is 22.8 meV per GPa.", "The least direct gap changes by +20 meV when squeezed and by −20 meV when stretched, so its dE/d ln V is −0.99 eV and its dE/dP is 27.7 meV per GPa.", "Its elastic constants didn't settle whether the structure is mechanically stable, and these results are for it with its symmetry kept.", "A slope of under 1 eV in the volume is within the method's error, so even its sign is unsure."]}, "run_times": {"this_property": ["r²SCAN+rVV10 relaxation in a fixed cell, 6 runs (14 atoms, 108 k-points): from 13 s (3 steps) to 34 s (5 steps) on 16 vCPUs (AMD EPYC), summing to 2.4 min.", "r²SCAN+rVV10 single point with band energies, 3 runs (14 atoms, 32 k-points, bands at 23 k-points): 10 s each on 16 vCPUs (AMD EPYC), summing to 30 s.", "Together these used 47 vCPU-minutes."]}}